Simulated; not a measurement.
{"formula": "Hf3CSb", "space_group": "Cmcm", "property": "relaxed structure and formation energy", "method": {"name": "r²SCAN", "program": "dft", "known_error": "On compounds other than oxides and halides in our tests, it missed measured formation enthalpies by 0.06 eV per atom and volumes by 1.6% on average. Its competing phases and elements may have used any of our builds. Put on one zero, their energies agreed within 0.13 meV per atom in nine of ten, but about one magnetic run in fifty ended in another state."}, "notes": ["A learned potential took the relaxation's first steps, and DFT finished it. No distortion of lower symmetry was looked for, except any that an order of spins or orbitals brings, so the crystal may be unstable against one.", "The values with spin–orbit coupling rest on a further run, with no atom moved. All the others leave it out.", "The hull is built from a list of measured and predicted phases of these elements, in the same method. Most of those were relaxed by a learned potential and then loosely by DFT, which in a few left the potential's cell as it was.", "In our tests the cohesive energies of 22 transition metals missed by 0.4 eV per atom on average, and a compound carries its elements' errors in proportion.", "The states at the Fermi level are averaged over about 0.1 eV.", "A label such as Hf1 counts that element's sites, in the structure's order.", "Our list of phases has no other structure of this formula, so none was compared."], "values": {"formation_energy_eV_per_atom": -0.791, "energy_above_hull_meV_per_atom": 0, "cohesive_energy_eV_per_atom": 6.64, "band_gap_eV": 0.0, "states_at_fermi_level_per_eV_per_atom": 0.4, "unenhanced_sommerfeld_coefficient_mJ_per_K2_per_mol_of_atoms": 0.94, "density_g_per_cm3": 12.36, "volume_Å3_per_atom": 17.98, "magnetic_order": "none", "formation_energy_with_spin_orbit_eV_per_atom": -0.796, "band_gap_with_spin_orbit_eV": 0.0, "states_at_fermi_level_with_spin_orbit_per_eV_per_atom": 0.41, "dimensions_of_bonding": 3, "is_polar": false, "nearest_neighbours_Å": {"Hf–C": 2.28, "Hf–Sb": 2.89}, "neighbours": {"Hf1": "2 C at 2.28 Å (153° apart), 3 Sb (2 at 2.89 and 1 at 3.45 Å) and 10 Hf (4 at 3.19, 4 at 3.31 and 2 at 3.52 Å)", "Hf2": "2 C at 2.31 Å (99° apart), 3 Sb (2 at 2.92 and 1 at 3.00 Å) and 10 Hf at 3.00 to 3.57 Å", "C": "6 Hf (2 at 2.28 and 4 at 2.31 Å) [CHf₆ octahedron, angles 81 to 99°]", "Sb": "9 Hf (8 at 2.89 to 3.00 and 1 at 3.45 Å)"}, "shortest_distances_of_other_pairs_Å": {"Sb–Sb": 3.52}, "lowest_mixture_of_other_formulas": [{"formula": "Hf6C5", "space_group": "C2/m", "share_of_atoms": 0.44, "formation_energy_eV_per_atom": -1.04, "structure_is_from": "Alexandria"}, {"formula": "Hf5Sb3", "space_group": "I4/mcm", "share_of_atoms": 0.32, "formation_energy_eV_per_atom": -0.557, "structure_is_by_analogy": true}, {"formula": "Hf2Sb", "space_group": "Pnnm", "share_of_atoms": 0.24, "formation_energy_eV_per_atom": -0.524, "structure_is_by_analogy": true}], "energy_above_that_mixture_meV_per_atom": -30}, "structure": {"cell": {"a": 3.525, "b": 11.49, "c": 8.88}, "sites": [["Hf", "4c", 0, 0.046, 0.25], ["Hf", "8f", 0, 0.3751, 0.0488], ["C", "4a", 0, 0, 0], ["Sb", "4c", 0, 0.7459, 0.25]], "relaxed_in": "r²SCAN", "before_relaxation": {"source": "a calculated one from the Alexandria database", "space_group": "Cmcm", "cell": {"a": 3.528, "b": 11.578, "c": 8.914}, "sites": [["Hf", "4c", 0, 0.0453, 0.25], ["Hf", "8f", 0, 0.3761, 0.0486], ["C", "4a", 0, 0, 0], ["Sb", "4c", 0, 0.746, 0.25]]}}, "notes_on_the_results": {"notes": ["The formation energy is relative to hcp Hf, graphite and rhombohedral Sb.", "The relaxed crystal is itself among the listed phases, one from Alexandria.", "No lower state came from starting with parallel spins."]}, "run_times": {"relaxation_and_ground_state": ["The learned potential PET-MAD, first guess at the structure, which DFT may not use (10 atoms): 11 s on 4 vCPUs (AMD EPYC).", "r²SCAN single point, 4 runs (10 atoms): from 8 s (180 k-points, light settings) to 55 s (180 k-points, spin-polarised, light settings) on 4 vCPUs (Intel Xeon), summing to 1.8 min.", "r²SCAN single point (10 atoms, 180 k-points, spin-polarised, light settings): 7 s on 16 vCPUs (AMD EPYC).", "r²SCAN relaxation (10 atoms, 288 k-points, 6 steps): 50 s on 4 vCPUs (AMD EPYC).", "r²SCAN relaxation (10 atoms, 576 k-points, 4 steps): 24 s on 16 vCPUs (Intel Xeon).", "r²SCAN single point with band energies (10 atoms, 288 k-points, bands at 242 k-points): 34 s on 4 vCPUs (Intel Xeon 6975P-C).", "r²SCAN single point with density of states (10 atoms, 108 k-points, 864-point k-mesh for the density of states): 35 s on 4 vCPUs (AMD EPYC).", "r²SCAN+SOC single point with density of states (10 atoms, 108 k-points, 864-point k-mesh for the density of states): 37 s on 16 vCPUs (AMD EPYC).", "Together these used 34 vCPU-minutes."]}}